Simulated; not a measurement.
{"formula": "ZrCrAl6", "space_group": "P4/mmm", "property": "magnetocrystalline anisotropy and orbital moments", "method": {"name": "r²SCAN with spin–orbit coupling, in the projected form, by second variation, summed by tetrahedra", "program": "dft", "known_error": "On 20 ferromagnetic metals in our tests, given their measured structures and orders, it had the measured easy direction for 16 and the anisotropy constant within a factor of two for 10, but another order can reverse its sign. r²SCAN has no unique form for spins that can tilt. On 60 random magnets with small cells, in the DFT code but with smearing, older PAW data and coarser k-meshes, the spin–orbit part in its multicollinear form, which we trust less, differed from the projected form's by a median of 21%, and had the other sign for 6. In the projected form, second variation came within 10% of self-consistent runs for 56 of the 58 of those that had both."}, "notes": ["The anisotropy is for 0 K, and includes the dipolar energy. We haven't tested the orbital moments against measurements.", "An element's sites are numbered as they come in the structure.", "The remaining notes are on the crystal's structure and ground state.", "r²SCAN puts the magnetic metals Cr, Fe and Co too low in energy beside many of their compounds, so one that has been made can seem unstable, most of all where that element is among its competing phases.", "r²SCAN can give a metal moments that are too large, or that the real one lacks, and can choose the wrong order."], "caution": "The crystal's structure or ground state is in some doubt; see the notes after the results.", "structure": {"cell": {"a": 3.897, "c": 8.471}, "sites": [["Zr", "1a", 0, 0, 0], ["Cr", "1d", 0.5, 0.5, 0.5], ["Al", "1b", 0, 0, 0.5], ["Al", "1c", 0.5, 0.5, 0], ["Al", "4i", 0, 0.5, 0.2634]], "relaxed_in": "r²SCAN", "starting_structure": "a guess, made by putting other elements into a structure that a learned potential had relaxed, and scaling its cell"}, "values": {"anisotropy_constant_MJ_per_m3": -0.025, "anisotropy_energy_meV_per_magnetic_atom": -0.02, "easy_plane_at_right_angles_to": "c", "direction_is_clear_of_the_k_point_error": true, "field_that_turns_it_out_of_the_plane_T": 0.29, "spin_magnetisation_T": 0.22, "orbital_moments_μB": {"spins along c": {"Zr": -0.002, "Cr": -0.006}, "spins along a": {"Zr": -0.005, "Cr": -0.005}}}, "ground_state": {"method": "r²SCAN", "program": "dft", "energy_above_hull_meV_per_atom": 29, "magnetic_order": "ferromagnetic", "kind_of_order_is_decided_in_this_method": false}, "notes_on_the_results": {"notes": ["Spin–orbit coupling is added to the collinear state by second variation. In r²SCAN the spin moments within atomic spheres are Zr −0.03, Cr 2.82, Al1 −0.09, Al3 −0.06 μB.", "The spins lie in the plane at right angles to c. Along c they cost 0.0202 meV per magnetic atom more, so K = −0.0252 MJ/m³, to within about 0.0072 from the k-points and how they are summed.", "In meV per magnetic atom, the energy along a less that along c is made of +0.0169 from spin–orbit coupling in second variation with smearing, −0.0089 from removing the smearing and −0.0283 from the dipolar fields between the atoms (without a sample's shape). Half the change in each element's spin–orbit energy is Zr +0.0107, Cr +0.0148, Al −0.0075. That splits what two elements cause together equally between them, and would add up to the first part if second order were exact. The shares leave out what removing the smearing adds, so they are at best a rough guide to which element causes the anisotropy.", "Orbital moments are means over a site's atoms, projected on orthogonalised (Löwdin) atomic orbitals, in second variation, and positive where parallel to the atom's spin.", "As a magnet it has no easy axis, and so no magnetic hardness.", "The dipolar part is summed over the spin density of the run without spin–orbit coupling. It leaves out each atom's field on itself, taking an atom to be all the points that lie nearest to it. With touching spheres as the atoms, it would be −0.0280 meV per magnetic atom, in place of −0.0283.", "In its projected form, r²SCAN sees the spin density only along the direction that is being tested, so a tilt of the spins away from that direction has no exchange field.", "The finest k-mesh has 3,456 points. The directions' energies are summed on it by tetrahedra, which have no smearing but converge more slowly with the k-mesh. The density, the spin and orbital moments and the elements' shares have a Gaussian smearing of 0.1 eV. The PAW data and the cutoff, of 528 eV, are the defaults of the DFT code.", "The remaining notes are on the crystal's structure and ground state.", "The magnetic order is undecided, since the lowest states are too close to rank with confidence."]}, "run_times": {"this_property": ["r²SCAN single point (8 atoms, 432 k-points, spin-polarised): 12 s on 4 vCPUs (Intel Xeon).", "NumPy and SciPy, dipolar sum over the spin density: 3 s on 4 vCPUs (Intel Xeon).", "r²SCAN single point with force-theorem magnetic anisotropy, continued from the converged state (8 atoms, 432 k-points, 3,456-point k-mesh for the non-self-consistent bands, spin-polarised): 85 s on 4 vCPUs (Intel Xeon).", "Together these used 6.7 vCPU-minutes."]}}